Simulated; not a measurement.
{"formula": "Mg2Au5", "space_group": "C2/c", "property": "Mössbauer parameters", "of": {"nucleus": "197Au"}, "method": {"name": "r²SCAN", "program": "dft", "known_error": "Those of linear gold(I) were 11 to 38% too small, and those of square-planar gold(III) up to 1.9 mm/s off, most of all where the measured one is near zero."}, "notes": ["Spin–orbit coupling is left out, which can move the gradients at and beside Au. In our tests it moved some heavy elements' by next to nothing, and Bi's in Bi₂Se₃ by over half.", "Where the asymmetry is near 1, the signs and Vzz's axis say little."], "values": {"sites": {"Au1": {"isomer_shift_mm_per_s": null, "quadrupole_splitting_mm_per_s": -1.6, "Vzz_1e21_V_per_m2": -13.2, "asymmetry": 0.97, "Vzz_axis": "at 88° to its shortest bond (to Mg)"}, "Au2": {"isomer_shift_mm_per_s": null, "quadrupole_splitting_mm_per_s": 0.99, "Vzz_1e21_V_per_m2": 8.32, "asymmetry": 0.89, "Vzz_axis": "at 39° to its shortest bond (to Mg)"}, "Au3": {"isomer_shift_mm_per_s": null, "quadrupole_splitting_mm_per_s": -0.57, "Vzz_1e21_V_per_m2": -4.73, "asymmetry": 0.94, "Vzz_axis": "at 89° to its shortest bond (to Mg)"}}}, "structure": {"cell": {"a": 13.149, "b": 4.953, "c": 7.508, "beta": 93.09}, "sites": [["Mg", "8f", 0.0803, 0.1897, 0.1016], ["Au", "4e", 0, 0.6889, 0.25], ["Au", "8f", 0.1323, 0.3082, 0.4572], ["Au", "8f", 0.2134, 0.1816, 0.8174]], "relaxed_in": "r²SCAN", "starting_structure": "a calculated one from the Alexandria database"}, "ground_state": {"method": "r²SCAN", "program": "dft", "energy_above_hull_meV_per_atom": 34, "magnetic_order": "none"}, "notes_on_the_results": {"notes": ["The parameters are for atoms at rest. Velocities are for the γ ray of 77.3 keV. The splitting has the sign of eQVzz, for the ground level's tabulated quadrupole moment Q of +547 mb (Stone, IAEA, INDC(NDS)-0833, 2021). A site's number counts its element's sites in the structure's order.", "At Au1 the isomer shift comes out as +2.23 mm/s.", "At Au2 the isomer shift comes out as +2.08 mm/s.", "At Au3 the isomer shift comes out as +1.03 mm/s.", "By Löwdin's projections in the DFT code, Au1's d orbitals hold 9.80 electrons, and dxy + dx²−y² − (dxz + dyz)/2 − dz² is +0.02, with z along the axis of Vzz; Au2's d orbitals hold 9.80 electrons, and dxy + dx²−y² − (dxz + dyz)/2 − dz² is 0.00, with z along the axis of Vzz; Au3's d orbitals hold 9.80 electrons, and dxy + dx²−y² − (dxz + dyz)/2 − dz² is +0.01, with z along the axis of Vzz. These counts move charge from anions to cations, so they compare only between sites with like neighbours, and to about 0.03 electron. A positive imbalance makes Vzz more positive, but uneven p orbitals, which aren't counted, often outweigh it.", "The isomer shift is against a source in Pt, from the density at the nucleus by a straight line that is fitted to the measured shifts of 12 sites. It misses those by nearly a fifth of their range, so the shift isn't given as a value."]}, "run_times": {"this_property": ["r²SCAN single point with electric field gradients (14 atoms, 800 k-points): 69 s on 16 vCPUs (Intel Xeon).", "r²SCAN single point with electric field gradients on a coarser k-mesh as a check (14 atoms, 384 k-points): 97 s on 4 vCPUs (Intel Xeon).", "r²SCAN single point (14 atoms, 384 k-points): 17 s on 16 vCPUs (AMD EPYC).", "Together these used 29 vCPU-minutes."]}}